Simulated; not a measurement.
{"formula": "PdGeS3", "space_group": "Cmc2_1", "property": "effective masses", "method": {"name": "r²SCAN+rVV10 without spin–orbit coupling or phonons, as the bare bands' conductivity masses, averaged over each edge's carriers at 300 K", "program": "The DFT code and BoltzTraP2 26.3.1"}, "notes": ["The layers lie in the ac plane.", "A carrier's mass is the harmonic mean over directions.", "The distance to the next band is the least at one k-point, among the states within 0.1 eV of the edge.", "Coordinates of k are in the reciprocal axes of the conventional cell."], "caution": "Some of these results are doubtful; see the notes after them.", "values": {"electron_mass_mₑ": 1.5, "electron_masses_by_direction_mₑ": {"along a": 0.64, "along c": 3.2, "along b": 10}, "electron_mass_within_layers_mₑ": 1.1, "electron_density_of_states_mass_mₑ": 5.2, "effective_density_of_conduction_states_at_300_K_per_cm3": 3e+20, "conduction_bottom_at": "near k = (0.23, 0, 0.46)", "distance_to_the_next_conduction_band_eV": 0.0, "hole_mass_mₑ": 1.3, "hole_masses_by_direction_mₑ": {"along b": 0.79, "along c": 1.6, "along a": 2.4}, "hole_mass_within_layers_mₑ": 1.9, "hole_density_of_states_mass_mₑ": 1.5, "effective_density_of_valence_states_at_300_K_per_cm3": 4.6e+19, "valence_top_at": "Γ", "distance_to_the_next_valence_band_eV": 0.52}, "structure": {"cell": {"a": 3.45, "b": 20.711, "c": 6.006}, "sites": [["Pd", "4a", 0, 0.172, 0], ["Ge", "4a", 0, 0.3865, 0.0457], ["S", "4a", 0, 0.0495, 0.6298], ["S", "4a", 0, 0.2942, 0.2492], ["S", "4a", 0, 0.3827, 0.6731]], "relaxed_in": "r²SCAN+rVV10", "starting_structure": "a calculated one from the Alexandria database"}, "ground_state": {"method": "r²SCAN+rVV10", "program": "dft", "energy_above_hull_meV_per_atom": 75, "magnetic_order": "none"}, "notes_on_the_results": {"notes": ["The gap of these bands, 0.79 eV, is well under HSE06's with spin–orbit coupling, 1.66, so their edges may be other states than the real ones, or have other shapes.", "The remaining notes are on the crystal's structure and ground state.", "The crystal lies 75 meV per atom above another structure of this formula, one from the Materials Project in space group C2/m.", "At its size, the gap in r²SCAN+rVV10 is typically 20 to 40% too narrow, by our tests, and can be under half the real one."], "on_the_method": {"known_error": "These bands' gap is far from HSE06's, which our tests don't cover, and a light band's mass can then be off by a factor of two or more."}}, "run_times": {"this_property": ["r²SCAN+rVV10 single point with band energies, 5 runs (10 atoms, 135 k-points): from 8 s (bands at 62 k-points) to 18 s (bands at 320 k-points) on 16 vCPUs (AMD EPYC), summing to 72 s.", "r²SCAN+rVV10 single point with band energies (10 atoms, 135 k-points, bands at 1 k-point): 12 s on 4 vCPUs (AMD EPYC).", "BoltzTraP2, band interpolation and Boltzmann transport (10 atoms, 3 bands, 518 irreducible k-points): 6 s on 4 vCPUs (AMD EPYC).", "Together these used 20 vCPU-minutes."]}}